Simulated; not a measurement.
{"formula": "ZrV6Ga6", "space_group": "Immm", "property": "electric field gradients and quadrupole couplings", "method": {"name": "r²SCAN", "program": "dft", "known_error": "In our tests on 74 crystals, none a known magnet or with a U, 83 quadrupole couplings lay typically 10% from the measured ones, but small ones can be far off, and in four salts with nearly degenerate d orbitals Fe's Mössbauer splittings were mostly 1.6 to 3 times too large."}, "notes": ["The gradients are for atoms at rest. Vzz is the tensor's principal value of largest size. A coupling is the size of eQVzz/h, for the isotope's tabulated quadrupole moment Q (Stone, IAEA, INDC(NDS)-0833, 2021). A site's number counts its element's sites in the structure's order.", "The gradients are those of the magnetic state, whose order, uneven filling of the orbitals or slight distortion can give a site a gradient or an asymmetry that the structure's symmetry forbids. Where it makes a site's atoms differ, the largest is given. An NQR line leaves out the hyperfine field of that order, which would split it.", "The remaining notes are on the crystal's structure and ground state.", "A non-collinear magnetic order, of which none was calculated, may be lower."], "caution": "Some of these results are doubtful; see the notes after them.", "structure": {"cell": {"a": 5.168, "b": 8.834, "c": 8.884}, "sites": [["Zr", "2a", 0, 0, 0], ["V", "4j", 0.5, 0, 0.2428], ["V", "8k", 0.25, 0.25, 0.25], ["Ga", "4g", 0, 0.3377, 0], ["Ga", "4h", 0, 0.3271, 0.5], ["Ga", "4i", 0, 0, 0.3148]], "relaxed_in": "r²SCAN", "starting_structure": "a calculated one from the Alexandria database"}, "values": {"sites": {"Zr": {"Vzz_1e21_V_per_m2": -1.93, "asymmetry": 0.63, "isotope": "91Zr", "quadrupole_coupling_size_MHz": 8.22, "highest_NQR_line_MHz": 2.31}, "V1": {"Vzz_1e21_V_per_m2": -5.13, "asymmetry": 0.57, "isotope": "51V", "quadrupole_coupling_size_MHz": 6.45, "highest_NQR_line_MHz": 1.34}, "V2": {"Vzz_1e21_V_per_m2": 4.68, "asymmetry": 0.93, "isotope": "51V", "quadrupole_coupling_size_MHz": 5.88, "highest_NQR_line_MHz": 1.14}, "Ga1": {"Vzz_1e21_V_per_m2": -14.9, "asymmetry": 0.6, "Vzz_axis": "along c", "isotope": "69Ga", "quadrupole_coupling_size_MHz": 61.5, "highest_NQR_line_MHz": 32.5}, "Ga2": {"Vzz_1e21_V_per_m2": -12.4, "asymmetry": 0.71, "Vzz_axis": "along c", "isotope": "69Ga", "quadrupole_coupling_size_MHz": 51.5, "highest_NQR_line_MHz": 27.8}, "Ga3": {"Vzz_1e21_V_per_m2": 15.0, "asymmetry": 0.21, "Vzz_axis": "along c (towards a neighbouring Zr)", "isotope": "69Ga", "quadrupole_coupling_size_MHz": 61.8, "highest_NQR_line_MHz": 31.1}}}, "ground_state": {"method": "r²SCAN", "program": "dft", "energy_above_hull_meV_per_atom": 96, "magnetic_order": "ferrimagnetic", "kind_of_order_is_decided_in_this_method": false}, "notes_on_the_results": {"notes": ["By Löwdin's projections, Ga1's p orbital along the axis of Vzz holds 0.99 electrons, and the two across it 0.67 each on average; Ga2's p orbital along the axis of Vzz holds 1.00 electrons, and the two across it 0.76 each on average; Ga3's p orbital along the axis of Vzz holds 0.60 electrons, and the two across it 0.90 each on average. These counts move charge from anions to cations, so they compare only between sites with like neighbours, and to about 0.03 electron. In our tests such counts followed large changes of a gradient, but not always those of about 10%.", "At Zr, V1 and V2, a coarser mesh of k-points may change the gradient by up to a quarter, or by 0.04 × 10²¹ V/m² where it is small.", "Where the asymmetry is near 1, Vzz's sign and axis say little.", "The remaining notes are on the crystal's structure and ground state.", "The magnetic order is undecided, since the lowest states are too close to rank with confidence. Only some starts reach its moments, and DFT often gives such a metal moments that the real one lacks, so this one's may not be real."]}, "run_times": {"this_property": ["r²SCAN single point with electric field gradients, 2 runs (13 atoms, spin-polarised): 52 s (500 k-points) and 99 s (1,152 k-points) on 16 vCPUs (AMD EPYC).", "r²SCAN single point (13 atoms, 500 k-points, spin-polarised): 69 s on 16 vCPUs (AMD EPYC).", "Together these used 59 vCPU-minutes."]}}